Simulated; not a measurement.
{"formula": "Fe4Ir2GaSi", "space_group": "P-4m2", "property": "orbital make-up of the electronic states", "method": {"name": "r²SCAN, with Löwdin's projections of the states", "program": "our DFT code", "known_error": "In our tests on 61 crystals, our DFT code and VASP agreed within 0.05 eV on a centre and 1 point on a share nine times in ten, but another choice of orbitals often changes a share by 10 to 60% of itself, and typically moves a centre by 0.1 eV, or by 0.3 for an early metal's d and 0.7 for a metal's p."}, "notes": ["Our DFT code projects the states on free atoms' orbitals, made orthogonal by Löwdin's method, and our own script averages over energy, so counts and shares are approximate.", "A shell's centre is the mean energy of the middle 80% of its filled states, over all its element's atoms, and its marks are the means around their 10% and 90% points. Its count includes its share of the bonds, so a formally empty shell has one too.", "Energies are from the Fermi level, and states are counted down to −12 eV, or −17 for Ga 4s, Ga 4p and Si 3p. A shell may have gaps between its marks, so its centre is a mean and needn't be a level. Weight in a distant band can pull a mark far out, and the centre too.", "Densities of states are of both spins, and are converged to about 5%, except beside narrow peaks and in dips. Those at the Fermi level are averaged over about 0.1 eV, so beside a steep edge they take in its tail.", "The rest of the states lies in shells that aren't named, such as most elements' outer s, or in no orbital, as between the atoms. Most metals' empty p shells aren't projected on, so their neighbours' counts and shares take in part of that weight.", "These states are calculated without spin–orbit coupling, which would split Ir 5d.", "The remaining notes are on the crystal's structure and ground state.", "r²SCAN puts the magnetic metals Cr, Fe and Co too low in energy beside many of their compounds, so one that has been made can seem unstable, most of all where that element is among its competing phases.", "r²SCAN can give a metal moments that are too large, or that the real one lacks, and can choose the wrong order."], "values": {"filled_shells": {"Fe 3d": {"electrons_per_atom": 6.7, "centre_eV": -2.76, "lower_mark_eV": -5.2, "upper_mark_eV": -0.8}, "Ir 5d": {"electrons_per_atom": 8.1, "centre_eV": -3.74, "lower_mark_eV": -6.1, "upper_mark_eV": -1.3}, "Ga 4s": {"electrons_per_atom": 1.2, "centre_eV": -8.15, "lower_mark_eV": -9.7, "upper_mark_eV": -3.4}, "Ga 4p": {"electrons_per_atom": 2.7, "centre_eV": -4.43, "lower_mark_eV": -7.4, "upper_mark_eV": -1.5}, "Si 3p": {"electrons_per_atom": 3.0, "centre_eV": -5.15, "lower_mark_eV": -7.4, "upper_mark_eV": -1.8}}, "states_at_the_fermi_level_per_eV_per_atom": 0.52, "mean_states_per_eV_per_atom_in_ranges_from_the_fermi_level": {"−1.5 to 0 eV": 0.8, "−0.3 to 0 eV": 0.57, "0 to 0.3 eV": 0.49, "0 to 1.5 eV": 0.55}, "shares_at_the_fermi_level_percent": {"Fe 3d": 58, "Ir 5d": 23, "Si 3p": 4, "Ga 4p": 4, "the rest": 10}, "states_at_the_fermi_level_per_eV_per_atom_of_its_element": {"Fe 3d": 0.6, "Ir 5d": 0.47, "Ga 4s": 0.02, "Ga 4p": 0.17, "Si 3p": 0.18}}, "structure": {"cell": {"a": 4.14, "c": 5.868}, "sites": [["Fe", "1a", 0, 0, 0], ["Fe", "1c", 0.5, 0.5, 0.5], ["Fe", "2g", 0, 0.5, 0.2544], ["Ir", "2g", 0, 0.5, 0.7396], ["Ga", "1b", 0.5, 0.5, 0], ["Si", "1d", 0, 0, 0.5]], "relaxed_in": "r²SCAN", "starting_structure": "a calculated one from the Open Quantum Materials Database"}, "ground_state": {"method": "r²SCAN", "program": "our DFT code", "energy_above_hull_meV_per_atom": 22, "magnetic_order": "ferromagnetic"}, "notes_on_the_results": {"notes": ["Within 1.5 eV of the Fermi level the density of states, per eV and atom and averaged over about 0.1 eV, is highest (1.17) at the upper end of that range. Within 1.5 eV of the Fermi level it is lowest (0.21) at +0.55 eV."]}, "run_times": {"this_property": ["Our DFT code, r²SCAN single point with density of states (8 atoms, 486 k-points, 2,816-point k-mesh for the density of states, spin-polarised): 53 s on 16 vCPUs (AMD EPYC)."]}}